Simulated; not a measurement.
{"formula": "Ba2SrIn", "space_group": "I-4", "property": "electric field gradients and quadrupole couplings", "method": {"name": "r²SCAN", "program": "dft", "known_error": "In our tests on 74 crystals, none a known magnet or with a U, 83 quadrupole couplings lay typically 10% from the measured ones, but small ones can be far off, and in four salts with nearly degenerate d orbitals Fe's Mössbauer splittings were mostly 1.6 to 3 times too large."}, "notes": ["The gradients are for atoms at rest. Vzz is the tensor's principal value of largest size. A coupling is the size of eQVzz/h, for the isotope's tabulated quadrupole moment Q (Stone, IAEA, INDC(NDS)-0833, 2021). A site's number counts its element's sites in the structure's order.", "Spin–orbit coupling is left out, which can move the gradients at and beside In. In our tests it moved some heavy elements' by next to nothing, and Bi's in Bi₂Se₃ by over half."], "caution": "Some of these results are doubtful; see the notes after them.", "structure": {"cell": {"a": 14.38, "c": 7.538}, "sites": [["Ba", "8g", 0.0326, 0.1356, 0.2255], ["Ba", "8g", 0.0832, 0.6223, 0.9969], ["Sr", "8g", 0.1637, 0.7255, 0.5266], ["In", "8g", 0.0588, 0.2071, 0.7294]], "relaxed_in": "r²SCAN", "starting_structure": "a calculated one from the Alexandria database"}, "values": {"sites": {"Ba1": {"Vzz_1e21_V_per_m2": 8.01, "asymmetry": 0.78, "isotope": "137Ba", "quadrupole_coupling_size_MHz": 45.7, "highest_NQR_line_MHz": 25.1}, "Ba2": {"Vzz_1e21_V_per_m2": 10.4, "asymmetry": 0.9, "isotope": "137Ba", "quadrupole_coupling_size_MHz": 59.4, "highest_NQR_line_MHz": 33.5}, "Sr": {"Vzz_1e21_V_per_m2": 4.31, "asymmetry": 0.91, "isotope": "87Sr", "quadrupole_coupling_size_MHz": 31.8, "highest_NQR_line_MHz": 4.93}, "In": {"Vzz_1e21_V_per_m2": 5.03, "asymmetry": 0.42, "Vzz_axis": "towards a neighbouring Sr", "isotope": "115In", "quadrupole_coupling_size_MHz": 94.0, "highest_NQR_line_MHz": 15.4}}}, "ground_state": {"method": "r²SCAN", "program": "dft", "energy_above_hull_meV_per_atom": 54, "magnetic_order": "ferromagnetic", "kind_of_order_is_decided_in_this_method": false}, "notes_on_the_results": {"notes": ["The run for the nuclei lost most of the crystal's weak moments, so its values aren't those of the magnetic state.", "At In, a coarser mesh of k-points changes the gradient by 21%.", "By Löwdin's projections, In's p orbital along the axis of Vzz holds 0.86 electrons, and the two across it 0.86 each on average. These counts move charge from anions to cations, so they compare only between sites with like neighbours, and to about 0.03 electron. In our tests an imbalance of under 0.2 electron followed the gradient poorly.", "At Ba1, Ba2 and Sr, a coarser mesh of k-points may change the gradient by up to a quarter, or by 0.04 × 10²¹ V/m² where it is small.", "Where the asymmetry is near 1, Vzz's sign and axis say little.", "The remaining notes are on the crystal's structure and ground state.", "The magnetic order is undecided, since a rougher run with opposed spins, which are slight within the atomic spheres, ended near or below parallel spins and wasn't followed up. DFT often gives a metal weak moments that the real one lacks, so this one's may not be real."]}, "run_times": {"this_property": ["r²SCAN single point with electric field gradients (16 atoms, 320 k-points, spin-polarised): 12 min on 32 vCPUs (Intel Xeon).", "r²SCAN single point with electric field gradients (16 atoms, 160 k-points, spin-polarised): 20 min on 16 vCPUs (Intel Xeon).", "r²SCAN single point with electric field gradients, with its SCF unconverged (16 atoms, 160 k-points, spin-polarised): 11 min on 16 vCPUs (Intel Xeon).", "r²SCAN single point, with its SCF unconverged (16 atoms, 160 k-points, spin-polarised): 11 min on 16 vCPUs (Intel Xeon).", "r²SCAN single point (16 atoms, 160 k-points, spin-polarised): 17 min on 16 vCPUs (Intel Xeon).", "Together these used 22 vCPU-hours."]}}